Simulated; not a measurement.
{"material": "amorphous Sb₂₄Te₃₉Se₃₇", "nominal_atomic_percent": {"Sb": 24.0, "Se": 37.0, "Te": 39.0}, "how_its_cells_were_made": "A learned potential (a NEP) cooled 6 melts of about 100 atoms (starting temperature 1200 K) at 0.7 K/ps, under 0.3 GPa, and another, PET-MAD, annealed them. VASP, in r²SCAN+rVV10 without spin, then relaxed each glass's atoms and volume at 0 K. The melts were cooled under a load, which was chosen to bring six trial glasses near their measured densities. So fast a quench leaves more disorder than a real glass has, and the composition may really crystallise or unmix.", "cell": "Number 2 of 6. One cell's values scatter about the glass's.", "atoms_in_the_cell": {"Sb": 24, "Se": 37, "Te": 39}, "structure": {"method": "A learned potential's quench, last relaxed in r²SCAN+rVV10 by our DFT code.", "cubic_cell_side_angstrom": 14.804, "positions_angstrom": {"Sb": [[0.47, 0.66, 4.26], [3.25, 1.79, 10.4], [14.2, 7.14, 10.19], [13.47, 10.74, 8.66], [11.63, 6.89, 6.78], [6.51, 6.57, 9.53], [11.39, 8.44, 1.06], [9.44, 4.23, 14.42], [12.47, 2.66, 0.89], [9.14, 3.03, 9.51], [2.0, 13.01, 8.61], [13.59, 3.91, 5.66], [14.39, 5.26, 13.73], [9.32, 13.0, 3.64], [8.26, 1.18, 2.11], [4.94, 11.47, 2.82], [5.78, 10.16, 10.75], [14.29, 11.2, 1.77], [14.51, 7.34, 4.32], [2.5, 4.14, 5.24], [11.33, 0.31, 6.34], [7.42, 10.8, 14.69], [1.05, 10.34, 11.7], [5.27, 13.37, 6.4]], "Se": [[12.22, 3.78, 8.14], [13.35, 14.65, 7.94], [12.17, 5.23, 0.64], [10.86, 2.19, 13.64], [14.17, 8.28, 12.53], [6.39, 11.37, 4.97], [5.24, 10.31, 13.28], [10.76, 12.07, 8.64], [12.6, 1.59, 4.45], [6.53, 12.74, 8.68], [13.97, 12.0, 11.0], [12.03, 6.43, 4.17], [14.58, 2.69, 13.91], [4.43, 7.93, 10.34], [1.37, 3.45, 9.67], [12.11, 8.62, 9.38], [6.46, 12.93, 1.31], [3.24, 0.38, 8.02], [9.15, 5.98, 7.37], [0.11, 6.3, 6.69], [1.06, 9.39, 9.21], [6.98, 3.04, 14.46], [0.83, 2.42, 6.45], [11.56, 12.92, 5.0], [14.03, 14.35, 2.07], [10.66, 10.97, 1.06], [5.08, 4.36, 8.72], [8.67, 4.63, 11.48], [5.65, 14.71, 12.6], [8.27, 0.4, 4.64], [10.18, 14.36, 1.57], [7.01, 1.56, 9.62], [9.83, 3.3, 2.18], [5.98, 9.13, 1.65], [13.98, 8.62, 1.22], [14.54, 4.3, 3.04], [3.59, 11.55, 7.15]], "Te": [[1.27, 0.08, 11.49], [8.98, 10.47, 7.67], [13.65, 9.94, 5.23], [6.57, 7.66, 6.87], [8.34, 7.87, 13.41], [14.8, 13.35, 6.25], [1.84, 2.87, 2.62], [4.78, 1.43, 3.16], [3.23, 14.05, 3.81], [3.37, 3.1, 13.41], [3.15, 7.45, 13.65], [12.25, 12.2, 14.27], [10.97, 12.01, 11.7], [8.73, 6.33, 2.56], [2.1, 5.53, 11.86], [0.99, 14.47, 0.28], [10.45, 9.22, 5.67], [6.92, 4.73, 4.08], [4.22, 0.58, 14.58], [8.76, 3.87, 5.99], [3.11, 12.83, 11.36], [12.25, 5.26, 11.66], [12.96, 2.76, 10.33], [4.12, 5.78, 2.76], [5.95, 3.93, 12.27], [2.77, 5.27, 8.14], [4.93, 2.66, 5.68], [8.4, 8.99, 10.79], [8.32, 12.59, 12.29], [3.38, 8.15, 4.13], [10.8, 0.82, 10.41], [1.21, 11.0, 4.06], [8.07, 0.49, 13.34], [7.94, 8.84, 3.34], [3.79, 8.01, 6.84], [11.22, 8.15, 13.01], [8.45, 14.43, 8.66], [1.8, 11.76, 0.16], [1.9, 6.53, 1.09]]}}, "density": {"method": "The volume that VASP's r²SCAN+rVV10 gave after the learned potential's quench.", "known_error": "It was about 4% under the measured density in 32 chalcogenide glasses and films.", "g_per_cm3": 5.54}, "thermal_conductivity": {"method": "Calculated by the harmonic theory of Allen and Feldman, in r²SCAN+rVV10 without spin, by our plane-wave PAW DFT code. That relaxed the cell's atoms again at its volume, to 0.003 eV/Å, and found its force constants by perturbation theory, at 300 eV and Γ. They were interpolated to 4×4×4 wavevectors. The long-ranged forces of the Born charges are left out in this cell, where the filled and empty levels at that k-point, which may be a defect's, lie within 0.5 eV, and the levels there are smeared by 0.05 eV. A mode's diffusivity sums its couplings to the others by the heat flux, and we gave that sum's delta function a Gaussian's standard deviation of 0.29 meV, which is four spacings of the lower half of the modes. The modes have Bose–Einstein statistics, and the structure is frozen at every temperature. Anharmonicity, the long free paths of sound waves, any electrons' heat and a film's interfaces are left out.", "known_error": "It usually reads low, and it failed its check on changes. For about 35 chalcogenide glasses and films at room temperature, it gave a median of about 0.75 of the measured value, and 0.6 to 1.15 for eight in ten. Most bulk selenides read about 0.7, as did Ge₂Sb₂Te₅, the best-measured film, while one laboratory's films and two Te-rich glasses mostly read high. It followed the changes among bulk Ge–Ga–Se glasses, but among like tellurides it did worse than assuming none. Other temperatures are unchecked, and many such glasses soften or crystallise below 600 K.", "cautions": ["Some of these results are doubtful; see the notes after them."], "at_300_k_w_per_m_k": 0.162, "along_x_y_and_z_at_300_k_w_per_m_k": [0.164, 0.155, 0.167], "by_temperature_w_per_m_k": {"100 K": 0.151, "150 K": 0.157, "200 K": 0.16, "250 K": 0.161, "300 K": 0.162, "400 K": 0.162, "500 K": 0.163, "600 K": 0.163}, "notes_on_the_results": {"cautions": ["In this cell, some interpolated modes away from Γ are imaginary, and are left out."]}}, "run_times": ["r²SCAN+rVV10 relaxation, perturbation theory and Allen–Feldman sums in our DFT code (100 atoms): 2,973 s on 16 vCPUs (AMD EPYC)."]}